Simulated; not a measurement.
{"formula": "PuReB2", "space_group": "Pnma", "property": "magnetic ground state among collinear orders", "method": {"name": "r²SCAN", "program": "dft", "known_error": "On compounds of Ce, Yb and the actinides in our tests, it told rightly whether a magnet has a net moment or is an antiferromagnet in 29 of 41, and gave moments to 30 of 43 that have no magnetic order."}, "notes": ["The moments are spins alone, and a site's is that within a sphere whose radius is about 0.4 of its atom's shortest bond.", "The values with spin–orbit coupling rest on a further run, with no atom moved and the spins started along c. All the others leave it out.", "A partly filled 5f shell has several states in r²SCAN, and a calculation can end in one that is up to 0.1 eV per atom above the lowest, with another gap and another ranking of the magnetic orders. In our tests, r²SCAN's volumes for metals with moments on plutonium ran from 6% too small to 10% too large.", "The moments on plutonium are the spins alone, without the orbital moment, which opposes the spin and is usually as large or larger. The real moments on plutonium, and their order, may be quite different, and in many such metals they vanish. With five 5f electrons plutonium's real moment is about 1 μB at most, and with six it is zero, so a larger spin here doesn't mean a larger real moment.", "The fillings of the 5f orbitals in these states weren't compared, so some of the difference between them may not be a coupling of the spins.", "DFT can miss strong correlation in the 5f bands of plutonium, so the real states at the Fermi level may be quite different.", "r²SCAN can give a metal moments that are too large, or that the real one lacks, and can choose the wrong order."], "caution": "Some of these results are doubtful; see the notes after them.", "structure": {"cell": {"a": 5.897, "b": 5.326, "c": 6.475}, "sites": [["Pu", "4c", 0.0058, 0.25, 0.157], ["Re", "4c", 0.1816, 0.25, 0.6897], ["B", "8d", 0.1302, 0.5787, 0.4635]], "relaxed_in": "r²SCAN", "starting_structure": "a calculated one from the Materials Project"}, "values": {"magnetic_order": "antiferromagnetic", "kind_of_order_is_decided_in_this_method": true, "net_moment_μB_per_formula_unit": 0.0, "site_moments_μB": {"Pu": [4.22, -4.22], "Re": [0.12, -0.12]}, "with_spin_orbit": {"sizes_of_spin_moments_μB": {"Pu": 3.91}}, "without_it_on_the_same_k_points": {"sizes_of_spin_moments_μB": {"Pu": 4.22}}, "list_of_orders_from_another_structure_or_filling": [{"order": "the ground state's order (spins opposed in all of the Pu–Pu pairs at 3.19 Å, half at 3.34 Å, none at 5.98 Å and all at 6.44 Å)", "energy_meV_per_magnetic_atom": -50}, {"order": "spins opposed in all of the Pu–Pu pairs at 3.19 Å, half at 3.34 Å, all at 5.98 Å and none at 6.44 Å", "energy_meV_per_magnetic_atom": -40}, {"order": "spins opposed in none of the Pu–Pu pairs at 3.19 Å, half at 3.34 Å, none at 5.98 Å and none at 6.44 Å", "energy_meV_per_magnetic_atom": -28}, {"order": "spins opposed in half of the Pu–Pu pairs at 3.19 Å, half at 3.34 Å, half at 5.98 Å and all at 6.44 Å", "energy_meV_per_magnetic_atom": -24}, {"order": "parallel spins", "energy_meV_per_magnetic_atom": 0}]}, "ground_state": {"method": "r²SCAN", "program": "dft", "energy_above_hull_meV_per_atom": 31}, "notes_on_the_results": {"notes": ["By their coarse meshes of k-points, the list's energies can be several meV off.", "The runs in the list of orders had another structure, spin state or filling of the orbitals than the ground state, so their energies don't measure the coupling of its spins.", "Spins are opposed in all of the Pu–Pu pairs at 3.18 Å and in half at 3.35 Å.", "This is the lowest state found from 13 collinear starts. The list's distances and energies, per Pu, are from rougher runs with fewer k-points, on the structure to which parallel spins first relaxed. With the two compared states relaxed and with the full k-points, this state lies 27 meV per Pu below parallel spins. The list leaves out further states, from −24 up.", "Parallel spins gain 25 meV per Pu by a distortion that changes the crystal's symmetry, to which an opposed order led, and the comparison allows for that. Much of that gain may come from another filling of the f orbitals, and not from the atoms' moves.", "In its magnetic order, a distortion strains the crystal by up to 0.3% and shifts atoms by up to 0.02 Å, which is averaged out in the structure that is given."]}}